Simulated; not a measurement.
{"formula": "CuSnIrS4", "space_group": "Imma", "property": "band gap under pressure", "method": {"name": "r²SCAN, from cells of slightly less and more volume with the shape and atoms relaxed, at 0 K", "program": "dft", "known_error": "In our tests of r²SCAN on nine mostly stiff crystals without moments, the gap's dE/d ln V was on average 1.0 eV from the measured one and its dE/dP 7 meV per GPa, though a soft crystal's error per GPa can be many times that."}, "notes": ["The slopes leave out spin–orbit coupling, which can change them.", "The remaining notes are on the crystal's structure and ground state.", "r²SCAN puts Cu's and Ag's filled d levels too high, so such a compound's gap is typically 0.6 to 1.1 eV too narrow, and can close."], "values": {"gap_slope_with_pressure_meV_per_GPa": 12.9, "gap_slope_with_log_volume_eV": -1.23, "least_direct_gap_slope_with_log_volume_eV": -1.53, "hydrostatic_bulk_modulus_GPa": 95.5}, "structure": {"cell": {"a": 7.199, "b": 7.225, "c": 10.12}, "sites": [["Cu", "4e", 0, 0.25, 0.6223], ["Sn", "4c", 0.25, 0.25, 0.25], ["Ir", "4a", 0, 0, 0], ["S", "8h", 0, 0.0011, 0.7647], ["S", "8i", 0.2207, 0.25, 0.0003]], "relaxed_in": "r²SCAN", "starting_structure": "a calculated one from the Alexandria database"}, "ground_state": {"method": "r²SCAN", "program": "dft", "energy_above_hull_meV_per_atom": 0, "band_gap_eV": 0.92, "band_gap_with_spin_orbit_eV": 0.94, "magnetic_order": "none"}, "notes_on_the_results": {"notes": ["With 2% less and more volume (steps of 0.02 in ln V), and the shape and atoms relaxed, the pressure changes by +2.02 and −1.80 GPa, which is a bulk modulus of 95.5 GPa. Each 1% of volume changes a by 0.37%, b by 0.29% and c by 0.34%.", "The r²SCAN gap changes by +23 meV when squeezed and by −26 meV when stretched, so dE/d ln V is −1.23 eV and dE/dP is 12.9 meV per GPa.", "The least direct gap changes by +29 meV when squeezed and by −32 meV when stretched, so its dE/d ln V is −1.53 eV and its dE/dP is 16.0 meV per GPa."]}, "run_times": {"this_property": ["r²SCAN relaxation in a fixed cell, 8 runs (14 atoms, 144 k-points): from 7 s (3 steps) to 57 s (4 steps) on 16 vCPUs (AMD EPYC), summing to 3.0 min.", "r²SCAN single point with band energies, 3 runs (14 atoms, 108 k-points, bands at 20 k-points): 20 to 23 s each on 4 vCPUs (AMD EPYC), summing to 63 s.", "Together these used 53 vCPU-minutes."]}}